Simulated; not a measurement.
{"formula": "Rh2FeSb", "space_group": "I4/mmm", "property": "plasma frequency and Fermi velocity", "method": {"name": "r²SCAN", "program": "The DFT code and BoltzTraP2 26.3.1", "known_error": "In our tests on 28 metals, its plasma frequencies missed the measured ones by 13% in the median and were mostly too high, most of all in the magnets Fe and FeSn, at 1.7 and 2.6 times the measured."}, "notes": ["BoltzTraP2 interpolated the bands from 725 irreducible k-points. The sums over the Fermi surface are at 300 K, without spin–orbit coupling. The plasma frequency is Drude's, unscreened. All electrons are taken to have one mean free path λ, which isn't calculated. Correlations that make electrons heavier are left out.", "These are the figures of the magnetic order that is given, and can change much with that order.", "The remaining notes are on the crystal's structure and ground state.", "r²SCAN puts the magnetic metals Cr, Fe and Co too low in energy beside many of their compounds, so one that has been made can seem unstable, most of all where that element is among its competing phases.", "r²SCAN can give a metal moments that are too large, or that the real one lacks, and can choose the wrong order."], "structure": {"cell": {"a": 4.029, "c": 7.327}, "sites": [["Rh", "4d", 0, 0.5, 0.25], ["Fe", "2a", 0, 0, 0], ["Sb", "2b", 0, 0, 0.5]], "relaxed_in": "r²SCAN", "starting_structure": "a calculated one from the Materials Cloud three-dimensional crystals database, as copied in the data set Massive Atomic Diversity"}, "values": {"plasma_frequency_eV": 5.2, "rms_fermi_velocity_1e5_m_per_s": 5.74, "resistivity_times_mean_free_path_1e-16_ohm_m2": 12.2, "lowest_plasma_frequency_eV": 4.57, "highest_plasma_frequency_eV": 6.28, "resistivity_times_mean_free_path_along_best_axis_1e-16_ohm_m2": 9.95, "resistivity_times_mean_free_path_along_worst_axis_1e-16_ohm_m2": 13.8, "spin_polarisation_of_current_percent": 52}, "ground_state": {"method": "r²SCAN", "program": "dft", "energy_above_hull_meV_per_atom": 115, "magnetic_order": "ferromagnetic"}, "notes_on_the_results": {"notes": ["The plasma frequency is 4.57 eV in the ab plane and 6.28 along c, with a root mean square of 5.20.", "The resistivity times λ is 13.8 × 10⁻¹⁶ Ω m² in the ab plane and 9.95 along c, with a harmonic mean of 12.2.", "The mean plasma frequency is 4.53 eV for the majority spin and 2.55 eV for the minority spin, which add in squares. In these sums the two spins have 0.15 and 0.31 states per eV and atom, with root-mean-square velocities of 8.73 and 3.43 × 10⁵ m/s. With one relaxation time, the current's spin polarisation is 52%, in favour of the majority spin."]}, "run_times": {"this_property": ["r²SCAN single point with band energies (4 atoms, 3,456 k-points, bands at 114 k-points, spin-polarised): 26 s on 4 vCPUs (AMD EPYC).", "r²SCAN single point with band energies, 4 runs (4 atoms, 3,456 k-points, spin-polarised): from 9 s (bands at 301 k-points) to 16 s (bands at 725 k-points) on 16 vCPUs (AMD EPYC), summing to 48 s.", "BoltzTraP2, band interpolation and Boltzmann transport, 3 runs (4 atoms, 10 bands): from 18 s (301 irreducible k-points) to 23 s (725 irreducible k-points) on 4 vCPUs (AMD EPYC), summing to 62 s.", "Together these used 19 vCPU-minutes."]}}